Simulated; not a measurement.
{"formula": "CaNiSn2", "space_group": "P2_1/m", "property": "Mössbauer parameters", "of": {"nucleus": "119Sn"}, "method": {"name": "r²SCAN", "program": "dft", "known_error": "In our tests its isomer shifts missed 27 measured ones by 0.12 mm/s on average, and its splittings were typically a quarter off, and too large for tin(II)."}, "notes": ["The parameters are for atoms at rest. Velocities are for the γ ray of 23.87 keV. The splitting has the sign of eQVzz, for the excited level's tabulated quadrupole moment Q of −132 mb (Stone, IAEA, INDC(NDS)-0833, 2021). A site's number counts its element's sites in the structure's order.", "The isomer shift is against CaSnO₃ or SnO₂, from the density at the nucleus by a straight line that is fitted to the measured shifts of 27 sites. How well it ranks similar crystals hasn't been tested.", "Spin–orbit coupling is left out, which can move the gradients at and beside Sn. In our tests it moved some heavy elements' by next to nothing, and Bi's in Bi₂Se₃ by over half."], "structure": {"cell": {"a": 4.441, "b": 4.426, "c": 9.584, "beta": 103.27}, "sites": [["Ca", "2e", 0.1126, 0.25, 0.2226], ["Ni", "2e", 0.3204, 0.25, 0.6418], ["Sn", "2e", 0.4505, 0.25, 0.9064], ["Sn", "2e", 0.7493, 0.25, 0.4984]], "relaxed_in": "r²SCAN", "starting_structure": "a calculated one from the Alexandria database"}, "values": {"sites": {"Sn1": {"isomer_shift_mm_per_s": 1.98, "quadrupole_splitting_mm_per_s": 0.59, "Vzz_1e21_V_per_m2": -6.58, "asymmetry": 0.73, "Vzz_axis": "towards a neighbouring Ni"}, "Sn2": {"isomer_shift_mm_per_s": 1.72, "quadrupole_splitting_mm_per_s": 0.97, "Vzz_1e21_V_per_m2": -11.7, "asymmetry": 0.09, "Vzz_axis": "at 59° to its shortest bond (to Ni)"}}, "mean_isomer_shift_mm_per_s": 1.85}, "ground_state": {"method": "r²SCAN", "program": "dft", "energy_above_hull_meV_per_atom": 10, "magnetic_order": "none"}, "notes_on_the_results": {"notes": ["By Löwdin's projections, Sn1's valence shell holds 1.42 s and 3.01 p electrons, of which the p orbital along the axis of Vzz holds 1.00 electrons, and the two across it 1.00 each on average; Sn2's valence shell holds 1.42 s and 2.98 p electrons, of which the p orbital along the axis of Vzz holds 1.16 electrons, and the two across it 0.91 each on average. These counts move charge from anions to cations, so they compare only between sites with like neighbours, and to about 0.03 electron. In our tests such counts followed large changes of a gradient, but not always those of about 10%. In a few test crystals an s electron was worth about +3.6 mm/s of shift, and a p electron −0.4.", "The remaining notes are on the crystal's structure and ground state.", "The crystal's structure is within 0.1 Å of space group Cmcm."]}, "run_times": {"this_property": ["r²SCAN single point with electric field gradients, 2 runs (8 atoms): 16 s (1,080 k-points) and 39 s (2,280 k-points) on 16 vCPUs.", "r²SCAN single point (8 atoms, 504 k-points): 13 s on 16 vCPUs (AMD EPYC).", "Together these used 18 vCPU-minutes."]}}